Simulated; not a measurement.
{"formula": "NbRhPt", "space_group": "Cmcm", "property": "plasma frequency and Fermi velocity", "method": {"name": "r²SCAN", "program": "The DFT code and BoltzTraP2 26.3.1", "known_error": "In our tests on 28 metals, its plasma frequencies missed the measured ones by 13% in the median and were mostly too high, most of all in the magnets Fe and FeSn, at 1.7 and 2.6 times the measured."}, "notes": ["BoltzTraP2 interpolated the bands from 961 irreducible k-points. The sums over the Fermi surface are at 300 K, without spin–orbit coupling. The plasma frequency is Drude's, unscreened. All electrons are taken to have one mean free path λ, which isn't calculated. Correlations that make electrons heavier are left out."], "structure": {"cell": {"a": 3.885, "b": 11.979, "c": 3.999}, "sites": [["Nb", "4c", 0, 0.1004, 0.25], ["Rh", "4c", 0, 0.7505, 0.25], ["Pt", "4c", 0, 0.4219, 0.25]], "relaxed_in": "r²SCAN", "starting_structure": "a calculated one from the Alexandria database"}, "values": {"plasma_frequency_eV": 4.24, "rms_fermi_velocity_1e5_m_per_s": 3.85, "resistivity_times_mean_free_path_1e-16_ohm_m2": 11.7, "lowest_plasma_frequency_eV": 3.29, "highest_plasma_frequency_eV": 4.74, "resistivity_times_mean_free_path_along_best_axis_1e-16_ohm_m2": 10.1, "resistivity_times_mean_free_path_along_worst_axis_1e-16_ohm_m2": 16.6}, "ground_state": {"method": "r²SCAN", "program": "dft", "energy_above_hull_meV_per_atom": 35, "magnetic_order": "none"}, "notes_on_the_results": {"notes": ["The plasma frequency is 4.74 eV along a, 4.55 along c and 3.29 along b, with a root mean square of 4.24. On their own k-mesh, these sums have 0.72 states per eV and atom at the Fermi level.", "The resistivity times λ is 10.1 × 10⁻¹⁶ Ω m² along a, 10.3 along c and 16.6 along b, with a harmonic mean of 11.7."]}, "run_times": {"this_property": ["r²SCAN single point with band energies, 3 runs (6 atoms, 480 k-points): from 15 s (bands at 149 k-points) to 20 s (bands at 320 k-points) on 4 vCPUs (AMD EPYC), summing to 51 s.", "r²SCAN single point with band energies, 2 runs (6 atoms, 480 k-points): 7 s (bands at 342 k-points) and 7 s (bands at 961 k-points) on 16 vCPUs (AMD EPYC).", "BoltzTraP2, band interpolation and Boltzmann transport, 3 runs (6 atoms): from 6 s (6 bands, 342 irreducible k-points) to 8 s (6 bands, 961 irreducible k-points) on 4 vCPUs (AMD EPYC), summing to 22 s.", "Together these used 8.6 vCPU-minutes."]}}